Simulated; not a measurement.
{"formula": "Mg6MnVO8", "space_group": "P4/mmm", "property": "band gap and magnetic moments under pressure", "method": {"name": "r²SCAN+U (U = 1.7 eV on Mn and 1 eV on V), from cells of slightly less and more volume with the shape and atoms relaxed, at 0 K", "program": "dft", "known_error": "In our tests of r²SCAN on nine mostly stiff crystals without moments, the gap's dE/d ln V was on average 1.0 eV from the measured one and its dE/dP 7 meV per GPa, though a soft crystal's error per GPa can be many times that, and those tests say nothing of a magnet's slopes."}, "notes": ["The remaining notes are on the crystal's structure and ground state.", "In our tests on oxides, the gap in r²SCAN with a U missed measured ones by 0.5 eV on average, and was about as often too wide as too narrow.", "r²SCAN+U can choose the wrong magnetic order, or give one to a crystal that really has none."], "caution": "The crystal's structure or ground state is in some doubt; see the notes after the results.", "structure": {"cell": {"a": 4.258, "c": 8.52}, "sites": [["Mg", "1a", 0, 0, 0], ["Mg", "1c", 0.5, 0.5, 0], ["Mg", "4i", 0, 0.5, 0.2468], ["Mn", "1b", 0, 0, 0.5], ["V", "1d", 0.5, 0.5, 0.5], ["O", "2e", 0, 0.5, 0.5], ["O", "2f", 0, 0.5, 0], ["O", "2g", 0, 0, 0.242], ["O", "2h", 0.5, 0.5, 0.2456]], "relaxed_in": "r²SCAN+U (U = 1.7 eV on Mn and 1 eV on V)", "starting_structure": "a calculated one from the Materials Project"}, "values": {"gap_slope_with_pressure_meV_per_GPa": 33.6, "gap_slope_with_log_volume_eV": -5.63, "least_direct_gap_slope_with_log_volume_eV": null, "log_moment_slope_with_log_volume": 0.13, "hydrostatic_bulk_modulus_GPa": 168}, "ground_state": {"method": "r²SCAN+U", "program": "dft", "energy_above_hull_meV_per_atom": 36, "band_gap_eV": 2.15, "magnetic_order": "antiferromagnetic", "kind_of_order_is_decided_in_this_method": false}, "notes_on_the_results": {"notes": ["With 2% less and more volume (steps of 0.02 in ln V), and the shape and atoms relaxed, in the same magnetic order, the pressure changes by +3.50 and −3.22 GPa, which is a bulk modulus of 168 GPa. Each 1% of volume changes a by 0.33% and c by 0.34%.", "The r²SCAN+U gap changes by +115 meV when squeezed and by −111 meV when stretched, so dE/d ln V is −5.63 eV and dE/dP is 33.6 meV per GPa.", "The least direct gap is given no slope, since the cell folds the bands of a smaller one.", "The integral of the spin density's size, which is 0.48 μB per atom, changes by −0.27% when squeezed and by +0.26% when stretched, so d ln m/d ln V is 0.13.", "The remaining notes are on the crystal's structure and ground state.", "The lowest calculated mixture of competing phases rests on the fitted energy of Mn, with which that metal's compounds are usually off by 0.1 eV for each of its atoms, and seldom by over 0.3. Alloys and other metal-rich compounds of Mn are left out in r²SCAN+U, and one of them might lower the mixture.", "The magnetic order is undecided, since the lowest states are too close to rank with confidence.", "In rougher runs, whose k-points may differ, another magnetic order lies only 1.1 meV per Mn or V atom above the one that is given, and has a gap in r²SCAN+U that is about 0.4 eV narrower.", "In its magnetic order, a distortion strains the crystal by up to 0.4%, which is averaged out in the structure that is given."]}, "run_times": {"this_property": ["r²SCAN+U relaxation in a fixed cell, 6 runs (32 atoms, 144 k-points, spin-polarised): from 20 s to 53 s (both of those: 3 steps) on 16 vCPUs, summing to 2.9 min.", "r²SCAN+U single point with band energies, 3 runs (32 atoms, 144 k-points, bands at 47 k-points, spin-polarised): 21 to 51 s each on 16 vCPUs (Intel Xeon), summing to 2.0 min.", "Together these used 79 vCPU-minutes."]}}